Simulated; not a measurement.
{"formula": "MnRhPd6", "space_group": "C2/m", "property": "electric field gradients and quadrupole couplings", "method": {"name": "r²SCAN", "program": "our DFT code", "known_error": "In our tests on 74 crystals, none a known magnet or with a U, 83 quadrupole couplings lay typically 10% from the measured ones, but small ones can be far off, and in four salts with nearly degenerate d orbitals Fe's Mössbauer splittings were mostly 1.6 to 3 times too large."}, "notes": ["The gradients are for atoms at rest. Vzz is the tensor's principal value of largest size. A coupling is the size of eQVzz/h, for the isotope's tabulated quadrupole moment Q (Stone, IAEA, INDC(NDS)-0833, 2021). A site's number counts its element's sites in the structure's order.", "The remaining notes are on the crystal's structure and ground state.", "r²SCAN can give a metal moments that are too large, or that the real one lacks, and can choose the wrong order."], "caution": "Some of these results are doubtful; see the notes after them.", "structure": {"cell": {"a": 8.724, "b": 3.898, "c": 7.795, "beta": 116.63}, "sites": [["Mn", "2a", 0, 0, 0], ["Rh", "2c", 0, 0, 0.5], ["Pd", "4i", 0.2479, 0, 0.3742], ["Pd", "4i", 0.2506, 0, 0.8754], ["Pd", "4i", 0.4983, 0, 0.2507]], "relaxed_in": "r²SCAN", "starting_structure": "a calculated one from the Alexandria database"}, "values": {"sites": {"Mn": {"Vzz_1e21_V_per_m2": -0.46, "asymmetry": 0.09, "isotope": "55Mn", "quadrupole_coupling_size_MHz": 3.7, "highest_NQR_line_MHz": 1.11}, "Rh": {"Vzz_1e21_V_per_m2": -0.7, "asymmetry": 0.1}, "Pd1": {"Vzz_1e21_V_per_m2": 1.1, "asymmetry": 0.23, "isotope": "105Pd", "quadrupole_coupling_size_MHz": 17.6, "highest_NQR_line_MHz": 5.22}, "Pd2": {"Vzz_1e21_V_per_m2": 1.22, "asymmetry": 0.71, "isotope": "105Pd", "quadrupole_coupling_size_MHz": 19.5, "highest_NQR_line_MHz": 5.4}, "Pd3": {"Vzz_1e21_V_per_m2": -4.01, "asymmetry": 0.0, "isotope": "105Pd", "quadrupole_coupling_size_MHz": 64.0, "highest_NQR_line_MHz": 19.2}}}, "ground_state": {"method": "r²SCAN", "program": "our DFT code", "energy_above_hull_meV_per_atom": 58, "magnetic_order": "ferrimagnetic"}, "notes_on_the_results": {"notes": ["Among the atoms of Mn, Vzz lies along 2 different directions.", "By Löwdin's projections, Mn's d orbitals hold 5.42 electrons, and dxy + dx²−y² − (dxz + dyz)/2 − dz² is −0.01, with z along the axis of Vzz. These counts move charge from anions to cations, so they compare only between sites with like neighbours, and to about 0.03 electron. A positive imbalance makes Vzz more positive, but uneven p orbitals, which aren't counted, often outweigh it.", "The gradient at Pd1, Pd2 and Pd3 is what is left of large parts that cancel. In our repeats of gradients over 0.3 × 10²¹ V/m² that passed our other checks, our DFT code's and VASP's sizes differed by over a quarter at 3 of 36 sites of Pd and 12 of 55 of Pt.", "At Rh, Pd1, Pd2 and Pd3, a coarser mesh of k-points may change the gradient by up to a quarter, or by 0.04 × 10²¹ V/m² where it is small.", "The gradients are those of the magnetic state, whose order, uneven filling of the orbitals or slight distortion can give a site a gradient or an asymmetry that the structure's symmetry forbids. Where it makes a site's atoms differ, the largest is given. Vzz runs from −0.46 to −0.33 at Mn, from −0.91 to +1.10 at Pd1, from −1.08 to +1.22 at Pd2 and from −4.01 to −2.62 at Pd3. An NQR line leaves out the hyperfine field of that order, which would split it.", "The remaining notes are on the crystal's structure and ground state.", "In its magnetic order, a distortion shifts atoms by up to 0.02 Å, which is averaged out in the structure that is given.", "The ground state leaves out spin–orbit coupling, which is strong on Rh, and can change or remove the moments, and with them the order and any gap."]}, "run_times": {"this_property": ["Our DFT code, r²SCAN single point with electric field gradients, 2 runs (16 atoms, spin-polarised): 92 s (400 k-points) and 3.7 min (864 k-points) on 16 vCPUs (AMD EPYC).", "Our DFT code, r²SCAN single point (16 atoms, 450 k-points, spin-polarised): 2.3 min on 16 vCPUs (AMD EPYC).", "Together these used 2.0 vCPU-hours."]}}